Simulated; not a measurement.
{"formula": "Ni3B7O13I", "space_group": "F-43c", "property": "Bader charges", "method": {"name": "r²SCAN+U (U = 2.4 eV on Ni), with Bader's analysis of the density", "program": "our DFT code", "known_error": "In our tests on over 100 crystals, our DFT code's and VASP's mean charges of an element differed by 0.01 e in the median, and by about 0.3 e at most, in perchlorates, where our DFT code's match a calculation with all the electrons."}, "notes": ["A Bader charge is not an oxidation state: in a salt it's usually smaller, and in an alloy it also counts how the atoms share the space.", "Our own script averages the atoms' charges, and gives any maximum of the density on a bond between two like atoms of a non-metal or metalloid to those atoms.", "The values leave out spin–orbit coupling.", "The remaining notes are on the crystal's structure and ground state.", "In our tests on oxides of divalent Mn or Ni, the gap in r²SCAN with a U was mostly too narrow, by up to 1.8 eV.", "With spin–orbit coupling a gap in r²SCAN+U is usually too narrow, so it needn't be nearer the real one than the gap without.", "r²SCAN+U can choose the wrong magnetic order, or give one to a crystal that really has none."], "caution": "The crystal's structure or ground state is in some doubt; see the notes after the results.", "structure": {"cell": {"a": 12.051}, "sites": [["Ni", "24c", 0, 0.25, 0.25], ["B", "24d", 0.25, 0, 0], ["B", "32e", 0.0801, 0.0801, 0.0801], ["O", "8a", 0, 0, 0], ["O", "96h", 0.0183, 0.0977, 0.1799], ["I", "8b", 0.25, 0.25, 0.25]], "relaxed_in": "r²SCAN+U (U = 2.4 eV on Ni)", "starting_structure": "a calculated one from the Materials Project"}, "values": {"mean_charges_e": {"Ni": 1.32, "B": 2.43, "O": -1.58, "I": -0.45}, "mean_basin_volumes_Å3": {"Ni": 10.3, "B": 1.1, "O": 11.2, "I": 34.3}}, "ground_state": {"method": "r²SCAN+U", "program": "our DFT code", "energy_above_hull_meV_per_atom": 0, "magnetic_order": "antiferromagnetic"}, "notes_on_the_results": {"notes": ["The remaining notes are on the crystal's structure and ground state.", "The ground state's band edges weren't searched for again with spin–orbit coupling, so its gap with that may be too wide."]}, "run_times": {"this_property": ["Our DFT code, r²SCAN+U single point with Bader charges (48 atoms, 5×5×5 k-mesh, spin-polarised): 2.0 min on 16 vCPUs (AMD EPYC)."]}}